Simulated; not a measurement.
{"formula": "KCoNp2S4", "space_group": "Cmcm", "property": "altermagnetism and spin splitting", "method": {"name": "r²SCAN", "program": "dft", "known_error": "Its classing of a given order agreed with a second analysis for all 137 antiferromagnets in our tests, so it is as sure as the calculated order and structure."}, "notes": ["These values belong to the calculated collinear order, which may well not be the real one, and another order would have others.", "The values leave out spin–orbit coupling.", "The remaining notes are on the crystal's structure and ground state.", "A partly filled 5f shell has several states in r²SCAN, and a calculation can end in one that is up to 0.1 eV per atom above the lowest, with another gap and another ranking of the magnetic orders.", "The moments on neptunium are the spins alone, without the orbital moment, which opposes the spin and is usually as large or larger. The real moments on neptunium, and their order, may be quite different, or they may vanish.", "r²SCAN puts the filled 5f levels of neptunium too high and the empty ones too low, so the real gap may be much wider than r²SCAN's.", "The ground state's band edges weren't searched for again with spin–orbit coupling, so its gap with that may be too wide. The ground state's two gaps alone don't show whether spin–orbit coupling has inverted the bands.", "With spin–orbit coupling a gap in r²SCAN is usually too narrow, unless the bands are inverted, so it needn't be nearer the real one than the gap without.", "r²SCAN can choose the wrong magnetic order, or give one to a crystal that really has none.", "r²SCAN puts the magnetic metals Cr, Fe and Co too low in energy beside many of their compounds, so this crystal's energy above the hull may be too high."], "caution": "The crystal's structure or ground state is in some doubt; see the notes after the results.", "structure": {"cell": {"a": 4.007, "b": 13.851, "c": 13.906}, "sites": [["K", "4c", 0, 0.0992, 0.25], ["Co", "4c", 0, 0.826, 0.25], ["Np", "8f", 0, 0.3655, 0.0621], ["S", "4a", 0, 0, 0], ["S", "4c", 0, 0.4241, 0.25], ["S", "8f", 0, 0.2645, 0.6141]], "relaxed_in": "r²SCAN", "starting_structure": "a calculated one from the Alexandria database"}, "values": {"is_altermagnet": false, "largest_spin_moment_within_a_sphere_μB": 3.58}, "ground_state": {"method": "r²SCAN", "program": "dft", "energy_above_hull_meV_per_atom": 41, "magnetic_order": "antiferromagnetic"}, "notes_on_the_results": {"notes": ["In the calculated order, spins are opposed in half of the Co–Np pairs at 3.34 Å and in all of the Co–Co pairs at 4.01 Å. The real crystal's pattern can be another.", "It isn't an altermagnet, since a translation takes one spin's atoms to the other's, which makes the two spins' bands the same at every k-point. None of the orders that were searched is one.", "The remaining notes are on the crystal's structure and ground state.", "In its magnetic order, a distortion shifts atoms by up to 0.02 Å, which is averaged out in the structure that is given."]}}